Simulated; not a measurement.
{"formula": "RbPbNbS4", "space_group": "P2_1/m", "property": "Bader charges", "method": {"name": "r²SCAN+rVV10, with Bader's analysis of the density", "program": "our DFT code", "known_error": "In our tests on over 100 crystals, our DFT code's and VASP's mean charges of an element differed by 0.01 e in the median, and by about 0.3 e at most, in perchlorates, where our DFT code's match a calculation with all the electrons."}, "notes": ["A Bader charge is not an oxidation state: in a salt it's usually smaller, and in an alloy it also counts how the atoms share the space.", "Our own script averages the atoms' charges, and gives any maximum of the density on a bond between two like atoms of a non-metal or metalloid to those atoms.", "The values leave out spin–orbit coupling.", "The remaining notes are on the crystal's structure and ground state.", "The gap in r²SCAN+rVV10 is typically 20 to 30% too narrow, by our tests.", "With spin–orbit coupling a gap in r²SCAN+rVV10 is usually too narrow, so it needn't be nearer the real one than the gap without."], "values": {"mean_charges_e": {"Rb": 0.84, "Pb": 1.14, "Nb": 1.91, "S": -0.97}, "mean_basin_volumes_Å3": {"Rb": 28.5, "Pb": 24.6, "Nb": 14.0, "S": 34.0}}, "structure": {"cell": {"a": 6.954, "b": 6.946, "c": 8.856, "beta": 107.42}, "sites": [["Rb", "2e", 0.2289, 0.25, 0.4363], ["Pb", "2e", 0.2588, 0.25, 0.9449], ["Nb", "2e", 0.7134, 0.25, 0.8177], ["S", "2e", 0.9086, 0.25, 0.6522], ["S", "2e", 0.9162, 0.25, 0.0719], ["S", "4f", 0.4999, 0.0064, 0.2225]], "relaxed_in": "r²SCAN+rVV10", "starting_structure": "a calculated one from the Alexandria database"}, "ground_state": {"method": "r²SCAN+rVV10", "program": "our DFT code", "energy_above_hull_meV_per_atom": 24, "magnetic_order": "none"}, "run_times": {"this_property": ["Our DFT code, r²SCAN+rVV10 single point with Bader charges (14 atoms, 96 k-points): 14 s on 16 vCPUs (Intel Xeon)."]}}